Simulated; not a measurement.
{"material": "amorphous La₅₃Hf₂₃Zr₁₇Si₇ oxide", "family": "amorphous high-κ oxides", "design": {"base": "La", "second": "Hf", "second_percent": 23, "third": "Si", "third_percent": 7, "fourth": "Zr", "fourth_percent": 17, "nitrogen": 0}, "nominal_atomic_percent": {"Hf": 8.41, "La": 19.38, "O": 63.44, "Si": 2.56, "Zr": 6.22}, "method": "The learned potential PET-MAD-S 1.6 cooled 6 melts of about 103 atoms (starting temperature 3600 to 4400 K) at 80 to 97 K/ps, with its pressure corrected to DFT's, to 45% of their starting temperature, and then to 300 K in a few ps. r²SCAN+rVV10 then relaxed each glass's atoms and volume at 0 K. Springs kept the hot anions from pairing. So fast a quench leaves more disorder than a real glass has, and the composition may really crystallise or unmix. VASP then calculated the cells in r²SCAN+rVV10 at one k-point, without spin. A learned potential proposes how the ions follow a strain or a field, and directions in which it slides are pinned. That can leave one cell's modulus a fifth too high. The moduli are Voigt's averages, an upper bound. Neighbours are counted within 1.32 times the cation's usual distance to its three nearest anions, and their means are over the cations. The mean bond length averages each kind of bond's median. The formation energy is from the elements' crystals and molecules, with no correction. The electrons' responses are plain r²SCAN's. The spectrum is of independent electrons on a finer mesh, with the empty bands raised by HSE06's shift. Tauc's line is fitted where α is 30,000 to 200,000 per cm, and no gap is given where it ends well below the cells' lowest transitions. The index is at 633 nm, from ε∞ in a finite field, with that spectrum's dispersion.", "check_against_measurements": {"summary": "Against measurements on dense films and bulk glasses of oxides and oxynitrides, this method's mean error, and its root-mean-square error in a change, were: density 1% low and 5% (45 cases); Young's modulus 18% low and 21% (29 cases); index 1% high and 3% (34 cases); dielectric constant κ 3% low and 37% (76 cases); Tauc gap 13% low and 23% (31 cases, and 1 with no value). Over amorphous materials of all sorts, they were 1% high and 2% for 50 bond lengths, and 1% high and 13% for 53 coordination numbers. No formation energy or thermal conductivity was compared.", "properties": {"density": {"bar": "met", "least_change_taken_as_resolved": "12%"}, "Young's modulus": {"bar": "missed, with an error in a change of 21% (23% among films), against a bar of 11% and 64% for predicting no change", "least_change_taken_as_resolved": "26%"}, "refractive index": {"bar": "missed, with an error in a change of 4.1% among films, against a bar of 3.5% and 19% for predicting no change", "least_change_taken_as_resolved": "7%"}, "dielectric constant κ": {"bar": "missed, with an error in a change of 37% (45% among films), against a bar of 15% and 90% for predicting no change", "least_change_taken_as_resolved": "57%"}, "Tauc gap": {"bar": "missed, with an error in a change of 23%, against a bar of 9% and 39% for predicting no change", "least_change_taken_as_resolved": "26%"}, "mean bond length": {"bar": "missed, with an error in a change of 2.7% among films, against a bar of 2% and 22% for predicting no change", "least_change_taken_as_resolved": "4%"}, "mean coordination number": {"bar": "missed, with an error in a change of 13% (15% among films), against a bar of 10% and 69% for predicting no change", "least_change_taken_as_resolved": "17%"}}}, "known_limit": "In the comparison with measurements, five of nine films with much La or Zr had a calculated κ of 1.6 to 1.8 times the measured one, though two of LaLuO₃ had a third too little. So a rise in κ that comes from adding either may not be real.", "density_g_per_cm3": {"mean": 6.567, "standard_error": 0.039, "cells": 6}, "youngs_modulus_gpa": {"mean": 92.792, "standard_error": 2.499, "cells": 6}, "refractive_index": {"mean": 2.047, "standard_error": 0.01, "cells": 4}, "static_dielectric_constant": {"mean": 22.632, "standard_error": 1.435, "cells": 4}, "tauc_gap_ev": {"mean": 5.346, "standard_error": 0.083, "cells": 4}, "mean_coordination": {"mean": 6.46, "standard_error": 0.042, "cells": 6}, "mean_bond_length_angstrom": {"mean": 2.314, "standard_error": 0.003, "cells": 6}, "formation_energy_ev_per_atom": {"mean": -3.698, "standard_error": 0.005, "cells": 6}, "neighbours": {"Hf": {"O": {"number": 5.962, "median_distance_angstrom": 2.09}}, "La": {"O": {"number": 7.142, "median_distance_angstrom": 2.5}}, "O": {"Hf": {"number": 0.791, "median_distance_angstrom": 2.09}, "La": {"number": 2.186, "median_distance_angstrom": 2.5}, "Si": {"number": 0.163, "median_distance_angstrom": 1.634}, "Zr": {"number": 0.584, "median_distance_angstrom": 2.11}}, "Si": {"O": {"number": 4.0, "median_distance_angstrom": 1.634}}, "Zr": {"O": {"number": 6.026, "median_distance_angstrom": 2.11}}}, "spectrum": {"note": "Near and below the gap it includes the defect states that so fast a quench leaves.", "photon_energy_ev": [4.3, 4.8, 5.3, 5.8, 6.3, 6.8, 7.3, 7.8, 8.3], "epsilon_2": [0.0, 0.002, 0.041, 0.34, 1.35, 3.027, 4.356, 4.599, 4.595]}, "notes_on_the_results": {"remarks": ["HSE06's highest filled and lowest empty levels at Γ, which may be a defect's, lie 5.30, 5.00, 4.73, 5.47 eV apart in the cells. It puts the six levels on each side of the gap 1.13 eV further apart, on average, than r²SCAN does.", "Tauc's line is fitted to the cells' mean r²SCAN spectrum of independent electrons, raised by that much, where α is 30,000 to 200,000 cm⁻¹. α first reaches 10,000 cm⁻¹ at 5.50 eV and 100,000 cm⁻¹ at 6.10 eV.", "The cells' own indices are 2.053, 2.061, 2.057, 2.018, and those cells' mean density is 6.577 g/cm³."]}, "run_times": ["melt and quench on the learned potential PET-MAD-S 1.6, 6 runs (101 to 104 atoms): 4,981 to 7,476 s each on 4 vCPUs (Intel Xeon).", "r²SCAN+rVV10 relaxation in VASP, 6 runs (101 to 104 atoms): 451 to 1,642 s each on 16 vCPUs (AMD EPYC, Intel Xeon).", "r²SCAN response to a field in VASP, 4 runs (101 to 104 atoms): 3,038 to 4,367 s each on 16 vCPUs (AMD EPYC).", "r²SCAN+rVV10 force constants in VASP, 4 runs (101 to 104 atoms): 578 to 1,172 s each on 16 vCPUs (AMD EPYC, Intel Xeon).", "r²SCAN+rVV10 elastic constants in VASP, 6 runs (101 to 104 atoms): 1,343 to 3,008 s each on 16 vCPUs (AMD EPYC, Intel Xeon).", "HSE06 levels in VASP, 4 runs (101 to 104 atoms): 371 to 621 s each on 16 vCPUs (AMD EPYC, Intel Xeon).", "r²SCAN optical spectrum in VASP, 4 runs (101 to 104 atoms): 889 to 2,045 s each on 16 vCPUs (AMD EPYC, Intel Xeon)."]}